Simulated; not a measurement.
{"formula": "ZrI3", "space_group": "P6_3/mcm", "property": "Bader charges", "method": {"name": "r²SCAN+rVV10, with Bader's analysis of the density", "program": "our DFT code", "known_error": "In our tests on over 100 crystals, our DFT code's and VASP's mean charges of an element differed by 0.01 e in the median, and by about 0.3 e at most, in perchlorates, where our DFT code's match a calculation with all the electrons."}, "notes": ["A Bader charge is not an oxidation state: in a salt it's usually smaller, and in an alloy it also counts how the atoms share the space.", "Our own script averages the atoms' charges, and gives any maximum of the density on a bond between two like atoms of a non-metal or metalloid to those atoms.", "Electrons between the atoms, as in an electride, count as an atom's unless the density has a maximum there.", "The values leave out spin–orbit coupling."], "values": {"mean_charges_e": {"Zr": 1.68, "I": -0.56}, "mean_basin_volumes_Å3": {"Zr": 15.3, "I": 45.3}}, "structure": {"cell": {"a": 7.32, "c": 6.521}, "sites": [["Zr", "2b", 0, 0, 0], ["I", "6g", 0.3295, 0, 0.25]], "relaxed_in": "r²SCAN+rVV10", "starting_structure": "a calculated one from the Materials Project"}, "ground_state": {"method": "r²SCAN+rVV10", "program": "our DFT code", "energy_above_hull_meV_per_atom": 0, "magnetic_order": "none"}, "run_times": {"this_property": ["Our DFT code, r²SCAN+rVV10 single point with Bader charges (8 atoms, 392 k-points): 26 s on 4 vCPUs (AMD EPYC)."]}}